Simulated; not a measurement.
{"formula": "Ni3PtCu3", "space_group": "P6_3/m", "property": "magnetic ground state among collinear orders", "method": {"name": "r²SCAN", "program": "dft", "known_error": "On metals of V to Ni other than oxides and halides in our tests, it told rightly whether a magnet has a net moment or is an antiferromagnet in 82 of 96, made strong magnets' net moments 14% too large on average, and gave moments to 13 of 22 that have no magnetic order. Its competing phases and elements may have used any of our builds. Put on one zero, their energies agreed within 0.13 meV per atom in nine of ten, but about one magnetic run in fifty ended in another state."}, "notes": ["The moments are spins alone, and a site's is that within a sphere whose radius is about 0.4 of its atom's shortest bond.", "The values with spin–orbit coupling rest on a further run, with no atom moved and the spins started along c. All the others leave it out.", "Moments that are too large can reverse the polarisation's sign, as they do in iron.", "In our tests r²SCAN made most magnetic metals' net moments too large, a few by over half. A weak moment can be several times too large, and even a large one may not be real."], "caution": "Some of these results are doubtful; see the notes after them.", "values": {"magnetic_order": "ferromagnetic", "kind_of_order_is_decided_in_this_method": true, "net_moment_μB_per_formula_unit": 2.12, "magnetisation_T": 0.3, "site_moments_μB": {"Ni": 0.68, "Pt": 0.3}, "spin_polarisation_at_fermi_level_percent": -59, "with_spin_orbit": {"sizes_of_spin_moments_μB": {"Ni": 0.66, "Pt": 0.29}, "net_spin_moment_μB_per_formula_unit": 2.05}, "without_it_on_the_same_k_points": {"sizes_of_spin_moments_μB": {"Ni": 0.69, "Pt": 0.31}, "net_spin_moment_μB_per_formula_unit": 2.15}, "list_of_orders": [{"order": "parallel spins", "energy_meV_per_magnetic_atom": 0}, {"order": "spins opposed in 2/9 of the Ni–Pt pairs at 2.55 Å and 2/3 of the Ni–Ni pairs at 2.56 Å (0.2 μB on Pt)", "energy_meV_per_magnetic_atom": 27}, {"order": "spins opposed in half of the Ni–Ni pairs at 2.56 Å (0.1 μB on Pt)", "energy_meV_per_magnetic_atom": 32}]}, "structure": {"cell": {"a": 6.705, "c": 4.208}, "sites": [["Ni", "6h", 0.4819, 0.099, 0.25], ["Pt", "2c", "1/3", "2/3", 0.25], ["Cu", "6h", 0.0419, 0.8101, 0.25]], "relaxed_in": "r²SCAN", "starting_structure": "a calculated one from the Alexandria database"}, "ground_state": {"method": "r²SCAN", "program": "dft", "energy_above_hull_meV_per_atom": 79}, "notes_on_the_results": {"notes": ["By their coarse meshes of k-points, the list's energies can be several meV off.", "The polarisation is averaged over about 0.1 eV, and is negative since it favours the minority spin.", "This is the lowest state found from 11 collinear starts. The list's distances and energies, per Ni, are from rougher runs with fewer k-points, on the structure relaxed from parallel spins. With the two compared states relaxed and with the full k-points, the best other state lies 28 meV per Ni higher. The list leaves out further states, from +35 up."]}}